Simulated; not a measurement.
{"formula": "PbBiIO6", "space_group": "P312", "property": "effective masses", "method": {"name": "r²SCAN without spin–orbit coupling or phonons, as the bare bands' conductivity masses, averaged over each edge's carriers at 300 K", "program": "The DFT code and BoltzTraP2 26.3.1"}, "notes": ["A carrier's mass is the harmonic mean over directions.", "The distance to the next band is the least at one k-point, among the states within 0.1 eV of the edge.", "Spin–orbit coupling on its heavy atoms can change the masses markedly.", "Coordinates of k are in the reciprocal axes of the conventional cell.", "The remaining notes are on the crystal's structure and ground state.", "With spin–orbit coupling a gap in r²SCAN is usually too narrow, so it needn't be nearer the real one than the gap without."], "caution": "Some of these results are doubtful; see the notes after them.", "values": {"electron_mass_mₑ": 0.6, "electron_masses_by_direction_mₑ": {"in the ab plane": 0.54, "along c": 0.79}, "electron_density_of_states_mass_mₑ": 0.93, "effective_density_of_conduction_states_at_300_K_per_cm3": 2.3e+19, "conduction_bottom_at": "near k = (0.65, −0.33, 0.17)", "distance_to_the_next_conduction_band_eV": 1.78, "hole_mass_mₑ": 3.8, "hole_masses_by_direction_mₑ": {"in the ab plane": 5.1, "along c": 2.5}, "hole_density_of_states_mass_mₑ": 3.5, "effective_density_of_valence_states_at_300_K_per_cm3": 1.7e+20, "valence_top_at": "Γ", "distance_to_the_next_valence_band_eV": 0.89}, "structure": {"cell": {"a": 5.749, "c": 5.072}, "sites": [["Pb", "1a", 0, 0, 0], ["Bi", "1d", "1/3", "2/3", 0.5], ["I", "1f", "2/3", "1/3", 0.5], ["O", "6l", 0.399, 0.0588, 0.7125]], "relaxed_in": "r²SCAN", "starting_structure": "a calculated one from the Alexandria database"}, "ground_state": {"method": "r²SCAN", "program": "dft", "energy_above_hull_meV_per_atom": 74, "magnetic_order": "none"}, "notes_on_the_results": {"notes": ["The remaining notes are on the crystal's structure and ground state.", "Without spin–orbit coupling, a wide gap in r²SCAN of an oxide of Bi is typically within about 10% of the measured edge of absorption."], "on_the_method": {"known_error": "We have no test on bands as narrow as its holes', whose masses depend strongly on the functional, and whose real carriers often hop as small polarons."}}, "run_times": {"this_property": ["r²SCAN single point with band energies, 3 runs (9 atoms, 80 k-points): from 8 s (bands at 1 k-point) to 24 s (bands at 96 k-points) on 4 vCPUs (Intel Xeon), summing to 50 s.", "r²SCAN single point with band energies, 3 runs (9 atoms, 80 k-points): from 11 s (bands at 222 k-points) to 14 s (bands at 320 k-points) on 16 vCPUs, summing to 37 s.", "BoltzTraP2, band interpolation and Boltzmann transport (9 atoms, 3 bands, 330 irreducible k-points): 6 s on 4 vCPUs (AMD EPYC).", "Together these used 14 vCPU-minutes."]}}